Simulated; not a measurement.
{"formula": "SrTl2", "space_group": "P6_3/mmc", "property": "orbital make-up of the electronic states", "method": {"name": "r²SCAN, with Löwdin's projections of the states", "program": "our DFT code", "known_error": "In our tests on 61 crystals, our DFT code and VASP agreed within 0.05 eV on a centre and 1 point on a share nine times in ten, but another choice of orbitals often changes a share by 10 to 60% of itself, and typically moves a centre by 0.1 eV, or by 0.3 for an early metal's d and 0.7 for a metal's p."}, "notes": ["Our DFT code projects the states on free atoms' orbitals, made orthogonal by Löwdin's method, and our own script averages over energy, so counts and shares are approximate.", "A shell's centre is the mean energy of the middle 80% of its filled states, over all its element's atoms, and its marks are the means around their 10% and 90% points. Its count includes its share of the bonds, so a formally empty shell has one too.", "Energies are from the Fermi level, and states are counted down to −17 eV. A shell may have gaps between its marks, so its centre is a mean and needn't be a level. Weight in a distant band can pull a mark far out, and the centre too.", "Densities of states are of both spins, and are converged to about 5%, except beside narrow peaks and in dips. Those at the Fermi level are averaged over about 0.1 eV, so beside a steep edge they take in its tail.", "The rest of the states lies in shells that aren't named, such as most elements' outer s, or in no orbital, as between the atoms. Most metals' empty p shells aren't projected on, so their neighbours' counts and shares take in part of that weight.", "The empty d shell of Sr is projected on for the shares, and not for the counts.", "The d shell of Sr is wide enough to take in part of the neighbours' states, so its weight at the Fermi level can be too high.", "These states are calculated without spin–orbit coupling, which would split Tl 6p."], "caution": "The crystal's structure or ground state is in some doubt; see the notes after the results.", "values": {"filled_shells": {"Tl 6s": {"electrons_per_atom": 1.4, "centre_eV": -6.89, "lower_mark_eV": -8.9, "upper_mark_eV": -4.0}, "Tl 6p": {"electrons_per_atom": 2.3, "centre_eV": -2.38, "lower_mark_eV": -7.2, "upper_mark_eV": -0.8}}, "states_at_the_fermi_level_per_eV_per_atom": 0.18, "mean_states_per_eV_per_atom_in_ranges_from_the_fermi_level": {"−1.5 to 0 eV": 0.48, "−0.3 to 0 eV": 0.13, "0 to 0.3 eV": 0.34, "0 to 1.5 eV": 0.51}, "shares_at_the_fermi_level_percent": {"Tl 6p": 48, "Sr 4d": 24, "Tl 6s": 18, "the rest": 10}, "states_at_the_fermi_level_per_eV_per_atom_of_its_element": {"Sr 4d": 0.14, "Tl 6s": 0.049, "Tl 6p": 0.13}}, "structure": {"cell": {"a": 5.121, "c": 8.319}, "sites": [["Sr", "2b", 0, 0, 0.25], ["Tl", "4f", "1/3", "2/3", 0.0493]], "relaxed_in": "r²SCAN", "starting_structure": "a measured one from the Crystallography Open Database"}, "ground_state": {"method": "r²SCAN", "program": "our DFT code", "energy_above_hull_meV_per_atom": 0, "magnetic_order": "none"}, "notes_on_the_results": {"notes": ["Within 1.5 eV of the Fermi level the density of states, per eV and atom and averaged over about 0.1 eV, is highest (0.94) at −1.45 eV. It stays above half of that from −2.03 to −0.83 eV, which reaches beyond those 1.5 eV. Within 1.5 eV of the Fermi level it is lowest (0.13) at −0.15 eV.", "The remaining notes are on the crystal's structure and ground state.", "Learned potentials relaxed some other structures of this formula and put them higher, and DFT didn't calculate them, so one may still be lower."]}, "run_times": {"this_property": ["Our DFT code, r²SCAN single point with density of states, 2 runs (6 atoms, 320 k-points, 1,800-point k-mesh for the density of states): 21 to 22 s each on 4 vCPUs (AMD EPYC).", "Of these, the runs added for the analysis of the shells (methods run: r²SCAN) used 88 vCPU-seconds.", "Of these, the runs added for the analysis of the Fermi level (methods run: r²SCAN) used 84 vCPU-seconds.", "A calculation may also rest on runs that weren't added for it."]}}